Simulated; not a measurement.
{"formula": "Na3UGe2Se6", "space_group": "C2/m", "property": "effective masses", "method": {"name": "r²SCAN+rVV10 without spin–orbit coupling or phonons, as the bare bands' conductivity masses, averaged over each edge's carriers at 300 K", "program": "The DFT code and BoltzTraP2 26.3.1"}, "notes": ["A carrier's mass is the harmonic mean over directions.", "The distance to the next band is the least at one k-point, among the states within 0.1 eV of the edge.", "The masses are averaged over magnetic domains.", "The moments are held in their order, which a real crystal may have lost at 300 K. Another order, even of nearly the same energy, can halve or double a heavy mass.", "In reality an actinide's 5f bands are much changed by spin–orbit coupling and by correlation, which are left out, so the figures for any edge that is made of them are only a rough guide.", "The remaining notes are on the crystal's structure and ground state.", "A partly filled 5f shell has several states in r²SCAN, and a calculation can end in one that is up to 0.1 eV per atom above the lowest, with another gap and another ranking of the magnetic orders.", "The ground state's moments on uranium are the spins alone, without the orbital moments that spin–orbit coupling brings. The real moments on uranium, and their order, may be quite different, or they may vanish.", "r²SCAN puts the filled 5f levels of uranium too high and the empty ones too low, so the real gap may be much wider than r²SCAN's.", "r²SCAN+rVV10 can choose the wrong magnetic order, or give one to a crystal that really has none."], "caution": "Some of these results are doubtful; see the notes after them.", "structure": {"cell": {"a": 7.078, "b": 12.259, "c": 7.118, "beta": 109.33}, "sites": [["Na", "2a", 0, 0, 0], ["Na", "4g", 0, 0.3289, 0], ["U", "2d", 0, 0.5, 0.5], ["Ge", "4h", 0, 0.1653, 0.5], ["Se", "4i", 0.2483, 0, 0.7244], ["Se", "8j", 0.2382, 0.3368, 0.7247]], "relaxed_in": "r²SCAN+rVV10", "starting_structure": "a calculated one from the Alexandria database"}, "values": {"electron_mass_mₑ": 9.5, "electron_masses_by_direction_mₑ": {"along b": 5.4, "at 18° from a": 11, "at 18° from the normal to the ab plane": 25}, "electron_density_of_states_mass_mₑ": 7.0, "effective_density_of_conduction_states_at_300_K_per_cm3": 4.7e+20, "distance_to_the_next_conduction_band_of_its_spin_eV": 0.01, "hole_mass_mₑ": 1.0, "hole_masses_by_direction_mₑ": {"along a": 0.69, "along b": 0.74, "normal to the ab plane": 6.6}, "hole_density_of_states_mass_mₑ": 2.5, "effective_density_of_valence_states_at_300_K_per_cm3": 1e+20, "distance_to_the_next_valence_band_of_its_spin_eV": 0.0}, "ground_state": {"method": "r²SCAN+rVV10", "program": "dft", "energy_above_hull_meV_per_atom": 40, "magnetic_order": "antiferromagnetic"}, "notes_on_the_results": {"notes": ["The magnetic cell is twice as large as the crystal's primitive cell. That folds the bands, so the next band can be the same one, brought from another wavevector."], "on_the_method": {"known_error": "We have no test on magnets or on bands as narrow as its electrons', whose masses depend strongly on the functional, and whose real carriers often hop as small polarons."}}, "run_times": {"this_property": ["r²SCAN+rVV10 single point with band energies, 6 runs (24 atoms, 96 k-points, spin-polarised): from 71 s (bands at 1 k-point) to 6.9 min (bands at 320 k-points) on 16 vCPUs (Intel Xeon), summing to 26 min.", "BoltzTraP2, band interpolation and Boltzmann transport (24 atoms, 24 bands, 572 irreducible k-points): 14 s on 4 vCPUs (AMD EPYC).", "Together these used 6.9 vCPU-hours."]}}